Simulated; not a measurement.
{"formula": "RbMn(NO2)3", "space_group": "R3", "property": "magnetic ground state among collinear orders", "method": {"name": "r²SCAN+U (U = 1.7 eV on Mn)", "program": "dft", "known_error": "On oxides and halides with a U in our tests, it told rightly whether a magnet has a net moment or is an antiferromagnet in 158 of 184, missed measured ordered moments by 0.3 μB on average, and gave an order to 10 of 11 that really have none. Its competing phases and elements may have used any of our builds. Put on one zero, their energies agreed within 0.13 meV per atom in nine of ten, but about one magnetic run in fifty ended in another state."}, "notes": ["The moments are spins alone, and a site's is that within a sphere whose radius is about 0.4 of its atom's shortest bond.", "In our tests on oxides of divalent Mn or Ni, the gap in r²SCAN with a U was mostly too narrow, by up to 1.8 eV."], "caution": "Some of these results are doubtful; see the notes after them.", "values": {"magnetic_order": "antiferromagnetic", "kind_of_order_is_decided_in_this_method": true, "net_moment_μB_per_formula_unit": 0.0, "site_moments_μB": {"Mn": [4.38, -4.38]}, "list_of_orders": [{"order": "the ground state's order (spins opposed in all of the Mn–Mn pairs at 5.23 Å)", "energy_meV_per_magnetic_atom": -1.7}, {"order": "spins opposed in 2/3 of the Mn–Mn pairs at 5.23 Å", "energy_meV_per_magnetic_atom": -1.4}, {"order": "spins opposed in half of the Mn–Mn pairs at 5.23 Å", "energy_meV_per_magnetic_atom": -1.0}, {"order": "spins opposed in 1/3 of the Mn–Mn pairs at 5.23 Å", "energy_meV_per_magnetic_atom": -0.8}, {"order": "parallel spins", "energy_meV_per_magnetic_atom": 0}]}, "structure": {"cell": {"a": 7.45, "c": 8.95}, "sites": [["Rb", "3a", 0, 0, 0], ["Mn", "3a", 0, 0, 0.4613], ["N", "9b", 0.1782, 0.3908, 0.3035], ["O", "9b", 0.1037, 0.4413, 0.9528], ["O", "9b", 0.1039, 0.7186, 0.4102]], "relaxed_in": "r²SCAN+U (U = 1.7 eV on Mn)", "starting_structure": "a calculated one from the Open Quantum Materials Database"}, "ground_state": {"method": "r²SCAN+U", "program": "dft", "energy_above_hull_meV_per_atom": 190}, "notes_on_the_results": {"notes": ["By their coarse meshes of k-points, the list's energies can be several meV off.", "Spins are opposed in all of the Mn–Mn pairs at 5.23 Å and in none at 7.36 Å. The spins form alternating (001) layers, 3.0 Å apart.", "This is the lowest state found from five collinear starts. The list's distances and energies, per Mn, are from rougher runs with fewer k-points, on the structure relaxed from parallel spins. With the full k-points, and relaxed only where that promised a gain, this state lies 1.7 meV per Mn below parallel spins. Relaxing this order promised next to no gain, so its structure is the one to which the parallel start relaxed."]}}